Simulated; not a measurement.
{"formula": "Lu3ScO6", "space_group": "R-3", "property": "vacancy", "of": {"defect": "Lu vacancy", "charge": 0}, "method": {"name": "r²SCAN supercell, relaxed in a fixed cell", "program": "dft", "known_error": "In 25 pure metals the vacancy's energy was 0.3 eV from the measured one on average and up to 1.1 eV off, and five vacancies other than O's in compounds with a gap were 0.2 to 1.1 eV too low; no alloy or metallic compound was checked, and of magnetic compounds only two oxides, whose O vacancies were 0.3 and 0.9 eV too high."}, "notes": ["It is in a supercell of 80 atoms that repeats every 10.8 Å.", "In the compound the chemical potential of Lu is at most its element's, and wherever it is lower, the vacancy costs less by as much.", "Only the neutral defect was calculated, though in a crystal with a gap a charged one may cost less.", "The remaining notes are on the crystal's structure and ground state.", "The gap in r²SCAN is typically 20 to 30% too narrow, by our tests."], "caution": "Some of these results are doubtful; see the notes after them.", "structure": {"cell": {"a": 9.266, "c": 10.786}, "sites": [["Lu", "18f", 0.0411, 0.2666, 0.2062], ["Sc", "3a", 0, 0, 0], ["Sc", "3b", 0, 0, 0.5], ["O", "18f", 0.0258, 0.2112, 0.4024], ["O", "18f", 0.0279, 0.1865, 0.8771]], "relaxed_in": "r²SCAN", "starting_structure": "a guess, made by putting other elements into another crystal's structure, and relaxing or resizing it with learned potentials"}, "values": {"formation_energy_with_its_atom_put_in_its_element_eV": 14.05, "the_same_with_no_atom_moved_eV": 15.41, "element_as": "hcp Lu (space group P6_3/mmc, ferromagnetic in r²SCAN, unlike the real metal; the moments lower that metal by about 25 meV per Lu atom)", "change_of_net_moment_muB": 1.0}, "ground_state": {"method": "r²SCAN", "program": "dft", "energy_above_hull_meV_per_atom": 0, "magnetic_order": "none"}, "notes_on_the_results": {"notes": ["Relaxing moves the nearest atoms: 6 O by between 0.53 Å inwards and 0.35 Å outwards. That counts only the distance from the site, and the whole move is up to 1.52 Å. The distances that shorten by 0.4 Å or more, to under 3.6 Å, are 1 O–O from 3.18 to 1.34 Å, 1 O–Sc from 4.08 to 2.91 Å, 1 Lu–O from 4.40 to 3.15 Å, 1 Lu–O from 4.76 to 3.52 Å, 1 O–O from 3.38 to 2.74 Å and 1 O–O from 3.72 to 3.07 Å.", "The crystal's gap in r²SCAN is 4.77 eV, and the vacancy leaves 1.0 empty states in it, about 1.1 eV above the valence band, and 2.0 empty states in it, about 4.3 eV above the valence band. Its filled levels lie up to about 0.2 eV above the valence band.", "Many real oxides, nitrides and halides trap a hole on one or two anions beside a cation's vacancy, and a functional without exact exchange tends to spread it. So such a vacancy's empty levels may lie much deeper in the gap, and nothing here shows that it is a shallow acceptor.", "A learned potential (PET-OMat) gave DFT its first guess. It also pushed the atoms around this vacancy to look for other minima, and the lowest that it reached in that way led DFT to the form that counts. Such a search can miss a still lower one. Eight further starting structures for DFT had a new bond between two of the vacancy's anions, or one anion moved into the empty site. Those gave no clearly lower form. Also relaxed: the same site from its first guess, 0.36 eV higher (its largest move is O's 0.34 Å); the same site from a starting structure with bonded anions, 0.55 eV higher (its largest move is O's 1.46 Å and its shortest new contact is O–O at 1.35 Å); the same site from a starting structure with bonded anions, 0.76 eV higher (its largest move is O's 0.92 Å and its shortest new contact is O–O at 1.51 Å); the same site from a starting structure with bonded anions, 0.80 eV higher; the same site from a starting structure with bonded anions, 1.03 eV higher; the same site from a starting structure with an anion in the empty site, 1.07 eV higher."]}, "run_times": {"this_property": ["The learned potential PET-OMat, relaxations of a supercell with a vacancy (79 atoms, 1 defect position): 59 s on 16 vCPUs (Intel Xeon).", "r²SCAN relaxation in a fixed cell, 23 runs (5 k-points): from 34 s (79 atoms, 5 steps) to 3.1 min (79 atoms, spin-polarised, 13 steps) on 16 vCPUs (AMD EPYC), summing to 38 min.", "r²SCAN single point, 26 runs (79 atoms, spin-polarised): from 38 s (5 k-points) to 3.9 min (3×3×3 k-mesh) on 16 vCPUs (AMD EPYC), summing to 24 min.", "r²SCAN single point, 2 runs (20 atoms): 7 s (20 k-points) and 14 s (108 k-points) on 4 vCPUs (AMD EPYC).", "Together these used 17 vCPU-hours.", "Its runs, timed or not, include those on the perfect crystal, but not any shared ones behind its element's energy."]}}